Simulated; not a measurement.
{"formula": "NiH2P2O6·6H2O", "space_group": "P2_1/c", "property": "magnetic ordering temperature, exchange couplings and magnons", "method": {"name": "r²SCAN+U+rVV10 (U = 2.4 eV on Ni) fit to collinear orders' energies, with a classical Monte Carlo", "program": "The DFT code and UppASD 6.0.2", "known_error": "On oxides and fluorides with a U it was mostly too low, and came within a quarter of the measured ordering temperature for 7 of 9 in our first test but only 1 of 11 in a second, where it gave 0.1 to 2 times the measured one, and it was far too high for a ferromagnetic iodide."}, "notes": ["These values belong to the calculated collinear order, which may well not be the real one, and another order would have others.", "The couplings are from the energies of collinear orders, with the relaxed crystal held. 13 runs were made, in cells of up to 116 atoms. The k-meshes have 12 to 24 points.", "The remaining notes are on the crystal's structure and ground state.", "In our tests on oxides of divalent Mn or Ni, the gap in r²SCAN with a U was mostly too narrow, by up to 1.8 eV.", "r²SCAN+U+rVV10 can choose the wrong magnetic order, or give one to a crystal that really has none."], "caution": "The crystal's structure or ground state is in some doubt; see the notes after the results.", "structure": {"cell": {"a": 9.088, "b": 5.817, "c": 12.331, "beta": 129.45}, "sites": [["Ni", "2a", 0, 0, 0], ["H", "4e", 0.102, 0.1619, 0.8589], ["H", "4e", 0.1226, 0.6938, 0.7344], ["H", "4e", 0.1741, 0.2231, 0.7059], ["H", "4e", 0.2034, 0.1314, 0.6022], ["H", "4e", 0.3022, 0.7352, 0.0886], ["H", "4e", 0.3513, 0.5443, 0.3922], ["H", "4e", 0.3846, 0.5645, 0.6943], ["P", "4e", 0.4564, 0.145, 0.5301], ["O", "4e", 0.0148, 0.597, 0.6645], ["O", "4e", 0.1072, 0.194, 0.6067], ["O", "4e", 0.2804, 0.6029, 0.5963], ["O", "4e", 0.3137, 0.2127, 0.8996], ["O", "4e", 0.3553, 0.7085, 0.3664], ["O", "4e", 0.3966, 0.0491, 0.6105]], "relaxed_in": "r²SCAN+U+rVV10 (U = 2.4 eV on Ni)", "starting_structure": "a measured one from the Crystallography Open Database"}, "values": {"curie_temperature_K": null}, "ground_state": {"method": "r²SCAN+U+rVV10", "program": "dft", "energy_above_hull_meV_per_atom": 29, "magnetic_order": "ferromagnetic", "kind_of_order_is_decided_in_this_method": false}, "notes_on_the_results": {"notes": ["They are fitted to E = −Σ J e·e over pairs of unit vectors, so a positive J favours parallel spins. There are 4 couplings, out to 9.1 Å, which take in those of longer bonds. Of the couplings, 1 is too small to tell from none, and taken as none. The fit misses the energies by 0.00 meV per spin, where those energies span 0.02 meV per spin. The spins are Ni 2.0 μB, by the orders' net moments.", "No coupling reaches 0.01 meV, so its spins are as good as free, and there are no values.", "The remaining notes are on the crystal's structure and ground state.", "Its volume ends 5% smaller than in the measured structure from which it began. The calculation leaves out thermal and zero-point expansion.", "The magnetic order is undecided, since the lowest states are too close to rank with confidence."]}, "run_times": {"this_property": ["r²SCAN+U+rVV10 single point, 13 runs (spin-polarised): from 14 s to 43 s (both of those: 116 atoms, 12 k-points) on 16 vCPUs, summing to 5.8 min."]}}